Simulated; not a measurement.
{"formula": "Zr3Cu4Si2", "space_group": "P-62m", "property": "electric field gradients and quadrupole couplings", "method": {"name": "r²SCAN", "program": "dft", "known_error": "In our tests on 74 crystals, 83 quadrupole couplings of various elements lay typically 10% from the measured ones, and within 25% four times in five, though small ones can be far off."}, "notes": ["The gradients are for atoms at rest. Vzz is the tensor's principal value of largest size. A coupling is the size of eQVzz/h, for the isotope's tabulated quadrupole moment Q (Stone, IAEA, INDC(NDS)-0833, 2021). A site's number counts its element's sites in the structure's order."], "caution": "Some of these results are doubtful; see the notes after them.", "structure": {"cell": {"a": 6.333, "c": 3.987}, "sites": [["Zr", "3f", 0.4101, 0, 0], ["Cu", "1a", 0, 0, 0], ["Cu", "3g", 0.7539, 0, 0.5], ["Si", "2d", "1/3", "2/3", 0.5]], "relaxed_in": "r²SCAN", "starting_structure": "a measured one from the Crystallography Open Database"}, "values": {"sites": {"Zr": {"Vzz_1e21_V_per_m2": -3.71, "asymmetry": 0.12, "isotope": "91Zr", "quadrupole_coupling_size_MHz": 15.8, "highest_NQR_line_MHz": 4.72}, "Cu1": {"Vzz_1e21_V_per_m2": -6.34, "asymmetry": 0.0, "Vzz_axis": "along c", "isotope": "63Cu", "quadrupole_coupling_size_MHz": 33.7, "highest_NQR_line_MHz": 16.9}, "Cu2": {"Vzz_1e21_V_per_m2": -3.01, "asymmetry": 0.26, "Vzz_axis": "along c", "isotope": "63Cu", "quadrupole_coupling_size_MHz": 16.0, "highest_NQR_line_MHz": 8.1}, "Si": {"Vzz_1e21_V_per_m2": -1.89, "asymmetry": 0.0}}}, "ground_state": {"method": "r²SCAN", "program": "dft", "energy_above_hull_meV_per_atom": 0, "magnetic_order": "none"}, "notes_on_the_results": {"notes": ["By Löwdin's projections, Cu1's d orbitals hold 9.67 electrons, and dxy + dx²−y² − (dxz + dyz)/2 − dz² is −0.04, with z along the axis of Vzz; Cu2's d orbitals hold 9.67 electrons, and dxy + dx²−y² − (dxz + dyz)/2 − dz² is −0.02, with z along the axis of Vzz. These counts move charge from anions to cations, so they compare only between sites with like neighbours, and to about 0.03 electron. A positive imbalance makes Vzz more positive, but uneven p orbitals, which aren't counted, often outweigh it.", "At Zr and Si, a coarser mesh of k-points may change the gradient by up to a quarter, or by 0.04 × 10²¹ V/m² where it is small."]}, "run_times": {"this_property": ["r²SCAN single point with electric field gradients (9 atoms, 3,549 k-points): 17 s on 16 vCPUs (AMD EPYC).", "r²SCAN single point with electric field gradients (9 atoms, 1,600 k-points): 23 s on 4 vCPUs (AMD EPYC).", "r²SCAN single point (9 atoms, 832 k-points): 18 s on 4 vCPUs (AMD EPYC).", "Together these used 7.3 vCPU-minutes."]}}